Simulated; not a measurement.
{"formula": "Ca3Mg7Ir4", "space_group": "C2/m", "property": "electric field gradients and quadrupole couplings", "method": {"name": "r²SCAN", "program": "dft", "known_error": "These runs use's own PAW data, which differ from the ground state's."}, "notes": ["The gradients are for atoms at rest. Vzz is the tensor's principal value of largest size. A coupling is the size of eQVzz/h, for the isotope's tabulated quadrupole moment Q (Stone, IAEA, INDC(NDS)-0833, 2021). A site's number counts its element's sites in the structure's order.", "Spin–orbit coupling is left out, which can move the gradients at and beside Ir. In our tests it moved some heavy elements' by next to nothing, and Bi's in Bi₂Se₃ by over half."], "caution": "Some of these results are doubtful; see the notes after them.", "values": {"sites": {"Ca1": {"Vzz_1e21_V_per_m2": 0.98, "asymmetry": 0.71, "isotope": "43Ca", "quadrupole_coupling_size_MHz": 0.966, "highest_NQR_line_MHz": 0.196}, "Ca2": {"Vzz_1e21_V_per_m2": 3.83, "asymmetry": 0.04, "isotope": "43Ca", "quadrupole_coupling_size_MHz": 3.78, "highest_NQR_line_MHz": 0.809}, "Mg1": {"Vzz_1e21_V_per_m2": -3.96, "asymmetry": 0.03, "isotope": "25Mg", "quadrupole_coupling_size_MHz": 19.1, "highest_NQR_line_MHz": 5.72}, "Mg2": {"Vzz_1e21_V_per_m2": 1.54, "asymmetry": 0.1, "isotope": "25Mg", "quadrupole_coupling_size_MHz": 7.4, "highest_NQR_line_MHz": 2.22}, "Mg3": {"Vzz_1e21_V_per_m2": -0.49, "asymmetry": 0.91, "isotope": "25Mg", "quadrupole_coupling_size_MHz": 2.35, "highest_NQR_line_MHz": 0.63}, "Mg4": {"Vzz_1e21_V_per_m2": 2.26, "asymmetry": 0.37, "isotope": "25Mg", "quadrupole_coupling_size_MHz": 10.9, "highest_NQR_line_MHz": 3.18}, "Ir1": {"Vzz_1e21_V_per_m2": -6.3, "asymmetry": 0.51, "Vzz_axis": "at 25° to its shortest bond (to Mg)", "isotope": "191Ir", "quadrupole_coupling_size_MHz": 124, "highest_NQR_line_MHz": 64.9}, "Ir2": {"Vzz_1e21_V_per_m2": -7.36, "asymmetry": 0.0, "Vzz_axis": "at 66° to its shortest bond (to Mg)", "isotope": "191Ir", "quadrupole_coupling_size_MHz": 145, "highest_NQR_line_MHz": 72.7}}}, "structure": {"cell": {"a": 16.059, "b": 4.311, "c": 10.284, "beta": 125.7}, "sites": [["Ca", "2a", 0, 0, 0], ["Ca", "4i", 0.3063, 0, 0.289], ["Mg", "2c", 0, 0, 0.5], ["Mg", "4i", 0.1697, 0, 0.4197], ["Mg", "4i", 0.3133, 0, 0.9814], ["Mg", "4i", 0.4877, 0, 0.7246], ["Ir", "4i", 0.1029, 0, 0.812], ["Ir", "4i", 0.3284, 0, 0.7321]], "relaxed_in": "r²SCAN", "starting_structure": "a calculated one from the Alexandria database"}, "ground_state": {"method": "r²SCAN", "program": "dft", "energy_above_hull_meV_per_atom": 69, "magnetic_order": "none"}, "notes_on_the_results": {"notes": ["By Löwdin's projections in the DFT code, Ir1's d orbitals hold 8.76 electrons, and dxy + dx²−y² − (dxz + dyz)/2 − dz² is +0.03, with z along the axis of Vzz; Ir2's d orbitals hold 8.75 electrons, and dxy + dx²−y² − (dxz + dyz)/2 − dz² is 0.00, with z along the axis of Vzz. These counts move charge from anions to cations, so they compare only between sites with like neighbours, and to about 0.03 electron. A positive imbalance makes Vzz more positive, but uneven p orbitals, which aren't counted, often outweigh it.", "The gradient at Ir1 and Ir2 is less sure than the known error says.", "At Ca1, Ca2, Mg1, Mg2, Mg3 and Mg4, a coarser mesh of k-points may change the gradient by up to a quarter, or by 0.04 × 10²¹ V/m² where it is small.", "Where the asymmetry is near 1, Vzz's sign and axis say little."]}, "run_times": {"this_property": ["r²SCAN single point with electric field gradients (14 atoms, 675 k-points): 47 s on 16 vCPUs (Intel Xeon).", "r²SCAN single point with electric field gradients on a coarser k-mesh as a check (14 atoms, 324 k-points): 1.8 min on 4 vCPUs (Intel Xeon).", "r²SCAN single point (14 atoms, 324 k-points): 14 s on 16 vCPUs (AMD EPYC).", "Together these used 24 vCPU-minutes."]}}